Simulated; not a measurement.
{"formula": "CoRh2Pt3", "space_group": "P2_1/m", "property": "Bader charges", "method": {"name": "r²SCAN, with Bader's analysis of the density", "program": "our DFT code", "known_error": "In our tests on over 100 crystals, our DFT code's and VASP's mean charges of an element differed by 0.01 e in the median, and by about 0.3 e at most, in perchlorates, where our DFT code's match a calculation with all the electrons."}, "notes": ["Sites are numbered by element in the order of the structure's list, and are given only where an element's atoms differ by 0.05 e or more.", "A Bader charge is not an oxidation state: in a salt it's usually smaller, and in an alloy it also counts how the atoms share the space.", "Our own script averages the atoms' charges, and gives any maximum of the density on a bond between two like atoms of a non-metal or metalloid to those atoms.", "Electrons between the atoms, as in an electride, count as an atom's unless the density has a maximum there.", "The values leave out spin–orbit coupling.", "The remaining notes are on the crystal's structure and ground state.", "r²SCAN puts the magnetic metals Cr, Fe and Co too low in energy beside many of their compounds, so one that has been made can seem unstable, most of all where that element is among its competing phases.", "The magnetic orders were compared without spin–orbit coupling, which is strong on Rh, and can change which is lowest.", "r²SCAN can give a metal moments that are too large, or that the real one lacks, and can choose the wrong order."], "values": {"mean_charges_e": {"Co": 0.66, "Rh": 0.11, "Pt": -0.3}, "charges_of_unlike_sites_e": {"Rh1": 0.07, "Rh2": 0.15}, "mean_basin_volumes_Å3": {"Co": 10.0, "Rh": 13.8, "Pt": 16.0}}, "structure": {"cell": {"a": 5.45, "b": 3.836, "c": 8.192, "beta": 90.65}, "sites": [["Co", "2e", 0.1278, 0.25, 0.2456], ["Rh", "2e", 0.1206, 0.25, 0.9207], ["Rh", "2e", 0.6253, 0.25, 0.5866], ["Pt", "2e", 0.1213, 0.25, 0.5819], ["Pt", "2e", 0.63, 0.25, 0.2523], ["Pt", "2e", 0.6328, 0.25, 0.911]], "relaxed_in": "r²SCAN", "starting_structure": "a calculated one from the Alexandria database"}, "ground_state": {"method": "r²SCAN", "program": "our DFT code", "energy_above_hull_meV_per_atom": 24, "magnetic_order": "ferromagnetic"}, "run_times": {"this_property": ["Our DFT code, r²SCAN single point with Bader charges (12 atoms, 528 k-points, spin-polarised): 2.1 min on 16 vCPUs (AMD EPYC)."]}}